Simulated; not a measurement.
{"formula": "Cs3YNp2Se6", "space_group": "C2/m", "property": "relaxed structure and formation energy", "method": {"name": "r²SCAN+rVV10", "program": "dft", "known_error": "On compounds of Pa to Cm in our tests, with or without rVV10, it missed over 50 measured formation enthalpies by 0.07 to 0.08 eV per atom and 147 volumes by 2.2% on average."}, "notes": ["A learned potential took the relaxation's first steps, and DFT finished it. No distortion of lower symmetry was looked for, except any that an order of spins or orbitals brings, so the crystal may be unstable against one.", "The values with spin–orbit coupling rest on a further run, with no atom moved and the spins started along c. All the others leave it out. With Pa to Cm we haven't tested the coupling's effect on the formation energy against measurement, and it can differ much between functionals and between programs.", "The hull is built from a list of measured and predicted phases of these elements, in the same method. Most of those were relaxed by a learned potential and then loosely by DFT, which in a few left the potential's cell as it was.", "In our tests the cohesive energies of 22 transition metals missed by 0.4 eV per atom on average, and a compound carries its elements' errors in proportion.", "In our tests the cohesive energies of Th to Cm missed by up to 1 eV per atom.", "A label such as Cs1 counts that element's sites, in the structure's order.", "The formation energy is relative to bcc Cs, hcp Y (ferromagnetic in r²SCAN+rVV10, unlike the real metal; the moments lower that metal by about 40 meV per Y atom), α-Np and trigonal Se.", "Our list of phases has no other structure of this formula, so none was compared.", "A partly filled 5f shell has several states in r²SCAN, and a calculation can end in one that is up to 0.1 eV per atom above the lowest, with another gap and another ranking of the magnetic orders.", "The moments on neptunium are the spins alone, without the orbital moment, which opposes the spin and is usually as large or larger. The real moments on neptunium, and their order, may be quite different, or they may vanish.", "Neptunium has no stable isotope, so this crystal is radioactive.", "With spin–orbit coupling a gap in r²SCAN+rVV10 is usually too narrow, so it needn't be nearer the real one than the gap without.", "r²SCAN+rVV10 can choose the wrong magnetic order, or give one to a crystal that really has none."], "caution": "Some of these results are doubtful; see the notes after them.", "values": {"formation_energy_eV_per_atom": -1.881, "energy_above_hull_meV_per_atom": 2, "cohesive_energy_eV_per_atom": 4.61, "band_gap_eV": 0.71, "gap_is_direct": false, "least_direct_gap_eV": 0.84, "density_g_per_cm3": 5.96, "volume_Å3_per_atom": 33.33, "magnetic_order": "ferromagnetic", "kind_of_order_is_decided_in_this_method": null, "net_moment_μB_per_formula_unit": 8.0, "formation_energy_with_spin_orbit_eV_per_atom": -1.847, "band_gap_with_spin_orbit_eV": 0.48, "dimensions_of_bonding": 3, "is_polar": false, "nearest_neighbours_Å": {"Y–Se": 2.9, "Np–Se": 2.96, "Cs–Se": 3.57}, "neighbours": {"Cs1": "6 Se (4 at 3.57 and 2 at 3.62 Å)", "Cs2": "6 Se (4 at 3.57 and 2 at 3.61 Å)", "Y": "6 Se (4 at 2.90 and 2 at 2.91 Å) [YSe₆ octahedron, angles 87 to 93°]", "Np": "6 Se at 2.96 Å [NpSe₆ octahedron, angles 84 to 94°]", "Se1": "1 Y at 2.91 Å, 2 Np at 2.96 Å and 3 Cs (2 at 3.57 and 1 at 3.62 Å)", "Se2": "1 Y at 2.90 Å, 2 Np at 2.96 Å and 3 Cs (2 at 3.57 and 1 at 3.61 Å)"}, "lowest_mixture_of_other_formulas": [{"formula": "CsNpSe2", "space_group": "P6_3/mmc", "share_of_atoms": 0.667, "formation_energy_eV_per_atom": -1.803, "structure_is_from": "Alexandria"}, {"formula": "CsYSe2", "space_group": "R-3m", "share_of_atoms": 0.333, "formation_energy_eV_per_atom": -2.045, "structure_is_by_analogy": true}], "energy_above_that_mixture_meV_per_atom": 2}, "structure": {"cell": {"a": 7.446, "b": 12.906, "c": 8.692, "beta": 106.71}, "sites": [["Cs", "2a", 0, 0, 0], ["Cs", "4g", 0, 0.3321, 0], ["Y", "2d", 0, 0.5, 0.5], ["Np", "4h", 0, 0.1663, 0.5], ["Se", "4i", 0.2361, 0, 0.6899], ["Se", "8j", 0.2264, 0.3367, 0.6891]], "relaxed_in": "r²SCAN+rVV10", "before_relaxation": {"source": "a calculated one from the Alexandria database", "space_group": "C2/m", "cell": {"a": 7.472, "b": 12.943, "c": 8.738, "beta": 106.56}, "sites": [["Cs", "2a", 0, 0, 0], ["Cs", "4g", 0, 0.3337, 0], ["Y", "2d", 0, 0.5, 0.5], ["Np", "4h", 0, 0.1667, 0.5], ["Se", "4i", 0.2304, 0, 0.6857], ["Se", "8j", 0.2276, 0.3343, 0.6858]]}}, "notes_on_the_results": {"notes": ["Through its 6 Se, Y shares edges with 6 Np. Through its 6 Se, Np shares edges with 3 Y and 3 Np. That count leaves out Cs.", "The gap depends on the magnetic order: on the k-points of the final runs in r²SCAN+rVV10, an order with opposed spins at +4.3 meV per Np has a gap about 0.3 eV wider than the given order's.", "The band gap is indirect, from Γ to the zone-boundary point k = (0, 1, 0). Both edges of the gap belong to the majority spin. The least direct gap within one spin lies at the zone-boundary point k = (0, 1, 0). r²SCAN puts the filled 5f levels of neptunium too high and the empty ones too low, so the real gap may be much wider than r²SCAN's. Here k is in the reciprocal axes of the conventional cell.", "A run with spin–orbit coupling can settle in several states, so it was started both afresh and from the saved density of a run without the coupling. The two ended 2 meV per Np atom apart, which is too close to rank. The values with the coupling are those of the start from the density, and the fresh start had a gap of 0.43 eV. These starts can't rule out a still lower state. Each run that read the density was on the DFT code, and its time includes a repeat of the run that saved it."]}, "run_times": {"relaxation_and_ground_state": ["The learned potential PET-OMat, first guess at the structure, which DFT may not use (12 atoms): 12 s on 4 vCPUs (AMD EPYC).", "r²SCAN+rVV10 single point (12 atoms, 3×3×3 k-mesh, spin-polarised): 65 s on 4 vCPUs (Intel Xeon).", "r²SCAN+rVV10 single point, 21 runs (spin-polarised): from 24 s (12 atoms, 48 k-points, light settings) to 12 min (12 atoms, 96 k-points) on 16 vCPUs (Intel Xeon), summing to 60 min.", "r²SCAN+rVV10 single point, 2 runs (24 atoms, 60 k-points, spin-polarised): 16 to 21 min each on 32 vCPUs (Intel Xeon).", "r²SCAN+rVV10 relaxation, with its SCF unconverged, 2 runs (spin-polarised): 6.2 min (24 atoms, 18 k-points, 3 steps) and 6.2 min (12 atoms, 48 k-points, 4 steps) on 16 vCPUs (Intel Xeon).", "r²SCAN+rVV10 relaxation, 3 runs (spin-polarised): from 2.3 min (24 atoms, 12 k-points, 4 steps) to 16 min (12 atoms, 48 k-points, 6 steps) on 16 vCPUs (Intel Xeon), summing to 24 min.", "r²SCAN+rVV10 relaxation (24 atoms, 18 k-points, spin-polarised, 4 steps): 12 min on 32 vCPUs (Intel Xeon).", "r²SCAN+rVV10 single point with band energies, 3 runs (12 atoms, spin-polarised): from 70 s (30 k-points, bands at 13 k-points) to 6.6 min (96 k-points, bands at 118 k-points) on 16 vCPUs (Intel Xeon), summing to 14 min.", "r²SCAN+rVV10+SOC single point with band energies, 2 runs (12 atoms, 30 k-points): 17 min (bands at 13 k-points) and 21 min (with a search for the band edges over many further k-points) on 16 vCPUs (Intel Xeon).", "r²SCAN+rVV10+SOC single point with band energies, 2 runs (12 atoms, 30 k-points): 37 min (bands at 13 k-points) and 1.9 h (with a search for the band edges over many further k-points) on 4 vCPUs (Intel Xeon).", "Together these used 76 vCPU-hours."]}}